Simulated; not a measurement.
{"material": "amorphous W₅₄Ta₃₈Ir₈", "nominal_atomic_percent": {"Ir": 8.0, "Ta": 38.0, "W": 54.0}, "how_its_cells_were_made": "The learned potential PET-MAD-S 1.6 cooled 6 melts of about 100 atoms (starting temperature 3200 to 3600 K) at 25 to 85 K/ps, with its pressure corrected to DFT's, to 45% of their starting temperature, and then to 300 K in a few ps. VASP, in r²SCAN at one k-point, without spin, then relaxed each glass's atoms and volume at 0 K. So fast a quench leaves more disorder than a real glass has, and the composition may really crystallise or unmix.", "cell": "Number 4 of 6. One cell's values scatter about the glass's.", "atoms_in_the_cell": {"Ir": 8, "Ta": 38, "W": 54}, "structure": {"method": "A learned potential's quench, relaxed in r²SCAN by VASP.", "cubic_cell_side_angstrom": 11.939, "positions_angstrom": {"Ir": [[1.14, 0.63, 2.32], [9.37, 8.29, 10.72], [9.07, 0.7, 5.06], [3.59, 8.58, 5.9], [9.88, 10.31, 8.76], [7.17, 8.27, 2.7], [5.25, 0.64, 2.41], [3.5, 2.98, 8.4]], "Ta": [[2.04, 10.12, 7.21], [10.78, 7.09, 5.57], [1.8, 3.67, 5.99], [4.62, 5.31, 9.5], [7.5, 9.16, 8.77], [7.41, 6.38, 9.79], [1.75, 1.89, 10.08], [2.93, 6.79, 11.07], [2.28, 1.0, 6.93], [6.38, 3.9, 8.16], [10.8, 11.35, 3.7], [6.42, 4.86, 5.39], [6.04, 11.35, 10.25], [0.43, 2.39, 0.61], [8.64, 11.28, 11.2], [8.88, 5.12, 6.41], [10.5, 2.74, 6.07], [3.99, 10.04, 11.47], [1.86, 6.31, 5.07], [2.57, 8.48, 3.35], [2.85, 3.97, 11.66], [3.95, 4.35, 4.11], [4.81, 3.34, 1.47], [2.86, 7.38, 8.17], [4.99, 7.19, 4.35], [4.97, 2.27, 10.44], [5.93, 7.0, 7.37], [10.83, 7.5, 0.88], [7.99, 3.82, 1.49], [11.46, 5.28, 7.7], [8.35, 0.74, 2.22], [1.82, 4.92, 9.09], [3.16, 6.0, 2.01], [5.6, 5.89, 0.1], [9.49, 7.2, 8.22], [11.76, 8.66, 7.93], [7.79, 1.53, 9.5], [6.25, 5.55, 2.72]], "W": [[0.15, 7.04, 10.15], [9.74, 0.77, 7.79], [7.46, 11.38, 7.2], [6.29, 9.44, 5.91], [3.22, 1.23, 0.56], [1.97, 11.07, 4.48], [7.93, 10.41, 4.01], [10.8, 0.05, 0.92], [11.63, 11.57, 6.36], [7.17, 3.9, 10.89], [6.24, 2.69, 3.61], [9.48, 2.37, 11.85], [1.39, 11.43, 11.69], [1.96, 9.25, 9.86], [0.33, 6.76, 2.98], [6.66, 1.42, 0.28], [6.27, 10.66, 1.24], [11.4, 4.62, 4.46], [3.27, 1.53, 3.96], [0.16, 2.37, 8.02], [8.74, 3.5, 4.06], [0.52, 11.5, 8.88], [11.41, 9.83, 11.06], [4.72, 2.59, 6.0], [9.77, 5.42, 10.91], [9.48, 9.72, 6.09], [7.59, 2.35, 6.52], [1.66, 3.68, 2.79], [8.22, 6.54, 0.81], [4.91, 10.11, 3.73], [4.29, 11.36, 6.11], [3.14, 10.77, 1.99], [3.92, 5.27, 6.77], [0.8, 5.57, 0.32], [7.92, 7.54, 5.34], [9.19, 9.86, 1.39], [3.35, 11.8, 9.34], [0.64, 1.65, 4.75], [10.87, 0.97, 10.28], [0.37, 9.14, 5.04], [11.67, 3.83, 10.4], [1.68, 8.46, 0.63], [9.17, 6.08, 3.4], [7.0, 8.7, 11.69], [0.27, 9.82, 2.13], [10.66, 4.59, 1.64], [6.31, 0.45, 4.94], [5.09, 8.03, 10.04], [5.42, 0.98, 7.93], [9.98, 8.59, 3.46], [4.7, 8.21, 1.47], [9.41, 3.57, 8.81], [4.71, 9.8, 8.22], [10.69, 2.24, 2.81]]}}, "density": {"method": "The volume that VASP's r²SCAN gave after the learned potential's quench.", "known_error": "Against 31 measured amorphous metals it was 3% high on average, and its root-mean-square error in a change was 9%.", "g_per_cm3": 17.9}, "resistivity": {"method": "Calculated by the Kubo–Greenwood formula, in r²SCAN without spin, by our plane-wave PAW DFT code, at 500 eV on a shifted 3×3×3 mesh. The formula's delta function is broadened to a half-width of 0.1 eV at 1/e of its height. The conductivity is averaged over the axes. The structure is VASP's relaxed one, with no thermal motion, so the temperature enters only by the Fermi function. Spin–orbit coupling, localisation beyond the cell, and a real sample's impurities, voids and surfaces are left out.", "known_error": "It narrowly missed our bar on 93 measured amorphous metals with under 40% of Mn, Fe and Co. It was about 10% low on average, and the root-mean-square error of the logarithm was 26% (32% among films), against 53% for one constant. By a split made afterwards, the 71 that are based on transition metals give 21% against 28%, with 83% of clearly different pairs in the right order, where our bar is 85%. All ten that measure over 300 µΩ cm came out at 0.4 to 0.7 of that. Only one of the 93 held nitrogen, and none was a boride or phosphide of an early transition metal.", "cautions": ["Some of these results are doubtful; see the notes after them."], "at_300_k_microohm_cm": 142.0, "at_other_broadenings_microohm_cm": {"0.05 eV": 151.0, "0.2 eV": 138.0, "0.4 eV": 135.0}, "notes_on_the_results": {"cautions": ["In this cell, Bragg reflections are stronger than in most of our glasses, and such partial order can lower the resistivity.", "In this cell, the program found no broadening at which the conductivity is level at 300 K.", "Among the checked alloys that were calculated at 100 to 200 µΩ cm, one constant did as well as this method (22%), so a small difference from another such alloy may not be real."]}}, "density_of_states": {"method": "Our sums over the same levels, in r²SCAN without spin, by our plane-wave PAW DFT code, each broadened by exp(−x²/s²) with s = 0.15 eV, and counting both spins.", "known_error": "It wasn't checked against measurements. A measured Sommerfeld coefficient is larger than the bare one, by the electrons' coupling to vibrations and spins.", "at_the_fermi_level_per_ev_and_atom": 0.71}, "run_times": ["r²SCAN ground state and Kubo–Greenwood sums in our DFT code (100 atoms): 444 s on 16 vCPUs (AMD EPYC)."]}